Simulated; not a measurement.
{"formula": "SiO2", "space_group": "P4_12_12", "property": "spin–orbit splittings at the band edges", "method": {"name": "r²SCAN with spin–orbit coupling", "program": "dft", "known_error": "In our tests on 11 semiconductors with no atom heavier than tellurium, r²SCAN's split-off energies were typically 5% under the measured ones (in Carrier and Wei, arXiv:cond-mat/0403409), while its gaps are usually too narrow, and its spin splittings have had only one test against measurement (Sakano et al., arXiv:1205.3005)."}, "notes": ["The bands, and so the gap, were made self-consistent with spin–orbit coupling, with no atom moved.", "The remaining notes are on the crystal's structure and ground state.", "A real form can lie above another if it is made at high pressure or temperature. DFT can also misrank two forms, as r²SCAN puts rutile above anatase, and hcp Co above bcc.", "The gap in r²SCAN is typically 20 to 30% too narrow, by our tests."], "caution": "The crystal's structure or ground state is in some doubt; see the notes after the results.", "structure": {"cell": {"a": 4.983, "c": 6.922}, "sites": [["Si", "4a", 0.198, 0.198, 0], ["O", "8b", 0.1084, 0.7617, 0.431]], "relaxed_in": "r²SCAN", "starting_structure": "a calculated one from the Materials Project"}, "values": {"r²SCAN_gap_without_the_coupling_eV": 6.34, "r²SCAN_gap_with_the_coupling_eV": 6.34, "valence_top_at": "Γ", "conduction_bottom_at": "Γ", "valence_spin_splitting_meV": 0, "valence_spin_splitting_coefficient_α_eV_Å": "under 0.05", "conduction_spin_splitting_meV": 0, "conduction_spin_splitting_coefficient_α_eV_Å": "under 0.05"}, "measured": ["Measured on SiO2 (phase not stated): band gap 9.0 eV (indirect).", "Measured on SiO2 (phase not stated): band gap 9.0 eV (300 K).", "Measured on SiO2 (quartz, P3121): band gap 9.0 eV (approximate)."], "ground_state": {"method": "r²SCAN", "program": "dft", "energy_above_hull_meV_per_atom": 7, "magnetic_order": "none"}, "notes_on_the_results": {"notes": ["Without the coupling, neither edge is a threefold level that lies clear of the other bands, so no split-off energy is given.", "Spins at the valence edge: the band's two branches lie within 1 meV of each other. Near Γ they have no splitting that is linear in k, or one with a coefficient under 0.05 eV Å.", "Spins at the conduction edge: the band's two branches lie within 1 meV of each other. Near Γ they have no splitting that is linear in k, or one with a coefficient under 0.05 eV Å.", "The remaining notes are on the crystal's structure and ground state.", "The crystal's relaxation began in space group P2_12_12_1 with 24 atoms in the primitive cell, and ended within 0.03 Å of the higher symmetry of space group P4_12_12.", "The crystal lies 7 meV per atom above another structure of this formula, a measured one (COD 9005017) in space group P3_221."]}, "run_times": {"this_property": ["r²SCAN+SOC single point with band energies (12 atoms, 64 k-points, with a search for the band edges over many further k-points): 58 s on 16 vCPUs (Intel Xeon)."]}}